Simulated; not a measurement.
{"formula": "Cu2CdGeSeS3", "space_group": "Cm", "property": "point defect", "of": {"defect": "Al on Ge's site"}, "method": {"name": "HSE06 supercell at one k-point, with the atoms held where r²SCAN left them after a search in PBEsol, and corrected for its size", "program": "VASP 6.6.1, with our DFT code for the band gap and the permittivities, and pydefect 0.10.1 for the correction"}, "notes": ["Charges from +1 to −1 were calculated, in a supercell of 48 atoms whose images lie 10.3 Å apart. There, at one mean-value k-point, away from Γ, VASP relaxed eight defect structures with PBEsol, and then, with r²SCAN, the best at each charge that the defect held. A relaxation stops, often at its first step in the second functional, once it is predicted to gain under 4 meV more in the first or 8 meV in the second, and that gain is counted. One that runs out of steps may have up to 50 meV left. The size correction (after Kumagai and Oba) uses a static permittivity of 11.4 to 11.7 by axis.", "Only the nearest neighbours are listed, so longer bonds may be left out.", "A shallow level's depth isn't the hybrid's own, since the model takes its mass and permittivity from the study in r²SCAN.", "The remaining notes are on the crystal's structure and ground state.", "r²SCAN puts Cu's and Ag's filled d levels too high, so such a compound's gap is typically 0.6 to 1.1 eV too narrow, and can close."], "caution": "Some of these results are doubtful; see the notes after them.", "structure": {"cell": {"a": 7.872, "b": 7.862, "c": 6.581, "beta": 126.17}, "sites": [["Cu", "4b", 0, 0.2353, 0], ["Cd", "2a", 0.4909, 0, 0.4775], ["Ge", "2a", 0.9838, 0, 0.4829], ["Se", "2a", 0.3571, 0, 0.762], ["S", "2a", 0.8914, 0, 0.7488], ["S", "4b", 0.3561, 0.2743, 0.2184]], "relaxed_in": "r²SCAN", "starting_structure": "a calculated one from the Open Quantum Materials Database"}, "values": {"host_band_gap_eV": 1.41, "stable_charges": [0, -1], "transition_levels": [{"charges": "0/-1", "above_valence_band_eV": 0.07, "below_conduction_band_eV": 1.34, "kind": "shallow acceptor"}]}, "ground_state": {"method": "r²SCAN", "program": "our DFT code", "energy_above_hull_meV_per_atom": 14, "magnetic_order": "none"}, "notes_on_the_results": {"notes": ["VASP then ran HSE06 on two of the defect's structures and on the perfect cell, with the atoms held. Those are the states that were stable in r²SCAN or might become so, and the hybrid hasn't tested any other charge. The valence-band top is the perfect cell's highest level, moved by r²SCAN's step from its k-point to the true top, and the gap of 1.4 eV is HSE06's by our DFT code.", "As the Fermi level rises through the gap, the defect's charge goes from 0 to −1. (0/−1) is shallow: no deeper state of its hole was found, and a hydrogen-like model with a calculated band mass of 0.64 free-electron masses binds it by roughly 0.065 eV. No positive state was found to be stable in the gap.", "Counting from the valence-band top, the study from r²SCAN's energies, in the same gap, has (0/−1) shallow, about 0.065 eV from the valence-band top by a hydrogen-like model.", "At a charge of −1, it has 3 S at 2.25 Å and 1 Se at 2.37 Å, where Ge had 3 S at 2.26 Å and 1 Se at 2.37 Å.", "In HSE06 some of the charge is in a band at a charge of 0, so that state is left out.", "These further numbers aren't settled. A state at a charge of 0 isn't counted, since some of the charge is in a band. If it is counted, then by HSE06's own states, at 0 and −1, (0/−1) lies 0.20 eV above the valence-band top. The energy of so spread a hole depends on the cell. At its one k-point, the perfect crystal's highest filled level lies 0.15 eV below the valence-band top, and the hole gains up to 0.13 eV by exchange with itself."], "on_the_method": {"known_error": "Only two deep acceptors' levels were checked, which were 0.06 and 0.13 eV deeper than measured."}}, "run_times": {"this_property": ["Our DFT code, r²SCAN single point (8 atoms, 60 k-points): 10 s on 4 vCPUs (Intel Xeon 6975P-C).", "Our DFT code, HSE06 single point with band energies (8 atoms, 100 k-points, bands at 2 k-points): 41 s on 16 vCPUs (AMD EPYC).", "Our DFT code, r²SCAN single point with band energies (8 atoms, 128 k-points, bands at 4 k-points): 9 s on 4 vCPUs (AMD EPYC).", "Our DFT code, r²SCAN DFPT Γ-point phonons, permittivity and Born charges with their ground state (8 atoms, 245 k-points, further k-points of its own for the field's response): 5.5 min on 4 vCPUs (AMD EPYC 9R45).", "pydefect, finite-size charge corrections, 8 runs: 1 to 2 s each on 4 vCPUs (AMD EPYC), summing to 15 s.", "Its runs, timed or not, include those on the perfect crystal, and the semilocal search for the defect's structures."]}}